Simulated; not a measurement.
{"formula": "Ag2CuBrCl3", "space_group": "R-3m", "property": "band gap", "method": {"name": "HSE06, without phonons or spin–orbit coupling", "program": "dft", "known_error": "In our tests on 44 magnetic insulators of 3d metals, HSE06 missed the measured gap, mostly an edge of absorption, by 0.7 eV on average, and was usually too wide."}, "notes": ["The least direct gap is taken within one spin.", "HSE06's band edges were sought on its k-mesh, at points where the ground state's bands lie at or near their edges, and where its own levels pointed to a narrower gap. So a place that symmetry doesn't fix is usually taken from those bands, and is only rough.", "Coordinates of k are in the reciprocal axes of the conventional cell.", "The remaining notes are on the crystal's structure and ground state.", "r²SCAN binds monovalent Cu in halides too weakly against divalent Cu and the metal, by 0.3 to 0.5 eV for each Cu atom in our tests against measurement. So it makes the real CuCl, CuBr and CuI unstable, and halides with less Cu too stable.", "Without a U, r²SCAN can turn an insulating oxide or halide with moments into a metal.", "r²SCAN can give a metal moments that are too large, or that the real one lacks, and can choose the wrong order."], "values": {"band_gap_eV": 0.37, "gap_type": "indirect, but nearly direct", "valence_top_at": "Γ", "conduction_bottom_at": "near k = (0, 0, 1.25)", "least_direct_gap_eV": 0.38, "least_direct_gap_at": "near k = (0, 0, 1.25)", "sizes_of_the_largest_moments_within_atomic_spheres_μB": {"Cu": 0.61, "Br": 0.12}}, "structure": {"cell": {"a": 7.676, "c": 18.857}, "sites": [["Ag", "3a", 0, 0, 0], ["Ag", "9d", 0.5, 0, 0.5], ["Cu", "6c", 0, 0, 0.3846], ["Br", "6c", 0, 0, 0.255], ["Cl", "18h", 0.1644, 0.8356, 0.5832]], "relaxed_in": "r²SCAN", "starting_structure": "a calculated one from the Alexandria database"}, "ground_state": {"method": "r²SCAN", "program": "dft", "energy_above_hull_meV_per_atom": 48, "band_gap_eV": 0.0, "magnetic_order": "ferromagnetic"}, "notes_on_the_results": {"notes": ["Both edges belong to the minority spin."]}, "run_times": {"this_property": ["HSE06 single point with band energies, 2 runs (14 atoms, 4×4×4 k-mesh, spin-polarised): 89 s (bands at 3 k-points) and 3.0 min (bands at 6 k-points) on 16 vCPUs (Intel Xeon).", "PBEsol+U single point (14 atoms, 2×2×2 k-mesh, spin-polarised): 4 s on 4 vCPUs (AMD EPYC).", "HSE06 single point (14 atoms, 4×4×4 k-mesh, spin-polarised): 2.7 min on 16 vCPUs (Intel Xeon).", "Together these used 1.9 vCPU-hours."]}}